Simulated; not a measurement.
{"formula": "ScNiSn", "space_group": "P-62m", "property": "surface energy and work function", "of": {"face": "(1 0 -1 0)", "termination": "Sc, with Ni at 0.39 Å beneath it as cut"}, "method": {"name": "r²SCAN on a slab", "program": "dft", "known_error": "In our r²SCAN tests, work functions were 0.2 eV too low on average and up to 0.7 (37 faces of 16 crystals), and five elements' mean surface energies within 21% of measurement; compounds' are untested."}, "notes": ["The slab has no spin, so any moment that Ni would take up at the face is left out.", "The surface stress is rough: in our test on one face of a metal, it went from 0.8 to 1.9 N/m with the mesh and the thickness.", "The cut breaks 15.8 Sc–Ni (2.82 Å), 15.8 Sc–Sn (2.98 Å) and 7.9 Ni–Sn (2.65 Å) bonds per nm², for the two new faces together.", "The slab is bare and stoichiometric. A learned potential (PET-OMat) chose its cut and starting positions, from which r²SCAN relaxed it. A reconstruction may have been missed, and no other thickness was tried.", "The values leave out spin–orbit coupling."], "values": {"surface_energy_J_per_m2": 1.58, "work_function_eV": 3.74, "tensile_surface_stress_averaged_over_directions_N_per_m": 1.9, "outer_atoms_move_out_from_slab_middle_A": {"Sc": -0.13}}, "structure": {"cell": {"a": 7.188, "c": 3.529}, "sites": [["Sc", "3f", 0.396, 0, 0], ["Ni", "1a", 0, 0, 0], ["Ni", "2d", "1/3", "2/3", 0.5], ["Sn", "3g", 0.7297, 0, 0.5]], "relaxed_in": "r²SCAN", "starting_structure": "a calculated one from the Materials Project", "slab": {"atoms": 27, "thickness_A": 18.7, "surface_cell": {"a": 3.53, "b": 7.19, "gamma": 90.0}}}, "ground_state": {"method": "r²SCAN", "program": "dft", "energy_above_hull_meV_per_atom": 0, "magnetic_order": "none"}, "run_times": {"this_property": ["The learned potential PET-OMat, first guess at the structure, which DFT may not use (9 atoms): 10 s on 4 vCPUs (AMD EPYC).", "The learned potential PET-OMat, screening and relaxations of candidate slabs, 3 runs (at most 112 atoms): from 72 s (1 face) to 3.4 min (10 faces) on 16 vCPUs, summing to 6.0 min.", "r²SCAN relaxation in a fixed cell, 3 runs (cell with vacuum): from 52 s (27 atoms, 66 k-points, 4 steps) to 2.5 min (45 atoms, 25 k-points, 5 steps) on 16 vCPUs (Intel Xeon), summing to 4.5 min.", "r²SCAN single point, 3 runs (cell with vacuum): from 72 s (27 atoms, 128 k-points) to 4.7 min (45 atoms, 49 k-points) on 16 vCPUs (Intel Xeon), summing to 7.2 min.", "r²SCAN single point, 3 runs (9 atoms): from 2.8 min (1,274 k-points) to 3.1 min (1,520 k-points) on 4 vCPUs (Intel Xeon), summing to 8.9 min.", "Together these used 5.3 vCPU-hours.", "These runs were for 3 cuts of its faces together."]}}